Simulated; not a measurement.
{"formula": "Te", "space_group": "P3_121", "property": "an insulator's gap by self-consistent GW, the same whatever the starting functional", "method": {"name": "QSGW, starting from the crystal as relaxed in r²SCAN+rVV10", "program": "VASP 6.6.1; our DFT code", "as_run": ["QSGW, by VASP on top of our DFT code's G₀W₀, on the structure that r²SCAN+rVV10 relaxed in our DFT code, without spin–orbit coupling or phonons. Starting from HSE06, the levels and orbitals are iterated in both G and the screening."], "by_quantity": ["band gap, least direct gap: QSGW"], "in_general": "Quasiparticle self-consistent GW iterates the levels and orbitals until they reproduce themselves, so it doesn't depend on the starting functional. Its screening lacks the attraction between electrons and holes and is too weak, so its gaps were 0.55 eV wider than measured ones on average over 154 crystals (Großmann and colleagues, 2025). Spin–orbit coupling and phonons, which both narrow gaps, are left out. Our DFT code calculates the first step and VASP the further cycles. Our own scripts extrapolate the first step in plane waves and k-points, add the cycles' change, corrected for their coarse mesh, and interpolate onto denser bands."}, "notes": ["QSGW, by VASP on top of our DFT code's G₀W₀, on the structure that r²SCAN+rVV10 relaxed in our DFT code, without spin–orbit coupling or phonons. Starting from HSE06, the levels and orbitals are iterated in both G and the screening."], "caution": "Some of these results are doubtful; see the notes after them.", "values": {"band_gap_by_QSGW_in_eV": 0.61, "least_direct_gap_by_QSGW_in_eV": 0.64}, "structure": {"cell": {"a": 4.466, "c": 5.949}, "sites": [["Te", "3a", 0.2649, 0, "1/3"]], "relaxed_in": "r²SCAN+rVV10", "starting_structure": "a measured one from the Crystallography Open Database"}, "notes_on_the_results": {"notes": ["Band gap by QSGW: 0.61 eV, indirect, from a point near k = (0.33, 0.33, 0.47) to H. At their nearest, the two edges' k-points lie 0.03 Å⁻¹ apart. The least direct gap is 0.64 eV, at H. Here k is in the reciprocal axes of the conventional cell.", "Between the two edge states HSE06 gives a gap of 0.59 eV, one step of GW from it gives 0.64 and QSGW gives 0.61.", "Convergence: the first step is our DFT code's, extrapolated in its k-mesh and basis, with a remainder that is fitted to higher cutoffs in small cells. What the cycles add to it is VASP's, on 18 k-points with the screening cut off at 100 eV. A cutoff of 180 eV with more empty bands iterated, on a coarser mesh, changes what the cycles add by +0.01 eV, which is included. The numerical error is about ±0.08 eV, its largest part from the first step's extrapolations.", "Spin–orbit coupling on Te can narrow the gap by tenths of an eV or more where its p or d states form a band edge, above all a degenerate one. It leaves r²SCAN with a least direct gap of 0.14 eV, too narrow to rule out an inversion of the bands, so its effect isn't estimated."], "on_the_method": {"caveats": ["Spin–orbit coupling on Te can narrow the gap by tenths of an eV or more where its p or d states form a band edge, above all a degenerate one. It leaves r²SCAN with a least direct gap of 0.14 eV, too narrow to rule out an inversion of the bands, so its effect isn't estimated.", "The numerical error is about ±0.08 eV, its largest part from the first step's extrapolations."], "uncertainty_of_the_calculation": {"band gap": "0.08 eV"}}}, "run_times": {"this_calculation": ["Our DFT code, G₀W₀@HSE06 quasiparticle energies with their ground state, 2 runs (3 atoms, 257 bands, 100 eV screening cutoff): 9 s (6 k-points) and 50 s (72 k-points) on 4 vCPUs.", "Our DFT code, G₀W₀@HSE06 quasiparticle energies with their ground state, 4 runs (3 atoms): from 10 s (6 k-points, 518 bands, 165 eV screening cutoff) to 52 s (6 k-points, 1,890 bands, 400 eV screening cutoff) on 16 vCPUs (AMD EPYC), summing to 1.8 min.", "Our DFT code, r²SCAN+rVV10 single point with band energies, 2 runs (3 atoms, 288 k-points): 6 s (bands at 24 k-points) and 6 s (bands at 2 k-points) on 4 vCPUs (Intel Xeon).", "Our DFT code, r²SCAN single point, 2 runs (3 atoms): 4 s (100 k-points) and 4 s (525 k-points) on 4 vCPUs.", "Our DFT code, r²SCAN single point with band energies, 5 runs (3 atoms, 288 k-points): from 4 s (bands at 5 k-points) to 12 s (bands at 132 k-points) on 4 vCPUs, summing to 40 s.", "Our DFT code, r²SCAN+SOC single point with band energies (3 atoms, 144 k-points, with a search for the band edges over many further k-points): 11 s on 4 vCPUs (AMD EPYC 9R45)."]}}